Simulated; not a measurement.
{"formula": "CaMgSi", "space_group": "Pnma", "property": "Raman spectrum", "method": {"name": "harmonic modes at Γ, from force constants and Raman tensors by perturbation theory in r²SCAN, with Placzek's formula for a powder's areas at 532 nm and 300 K, off resonance", "program": "The DFT code, with our own scripts for the modes, their symmetries and their areas", "known_error": "In our tests on 40 insulators, half of 110 measured Raman lines were met within 1.4%, and nine in ten within 7%."}, "notes": ["Strongest means of largest area. Widths aren't calculated, and a narrow line may stand taller.", "Only a few kinds of bond are examined in naming a mode's motion, so it may also stretch others."], "caution": "Some of these results are doubtful; see the notes after them.", "values": {"lines_allowed_by_symmetry": 18, "strongest_line_cm-1": null, "strongest_line_percent_of_area": null, "strongest_line_efficiency_1e-9_per_cm_per_sr": null, "total_efficiency_1e-9_per_cm_per_sr": null, "lines": [{"frequency_cm-1": 126, "symmetry": "Ag", "area_percent_of_strongest": null, "kinetic_energy_and_motion": "Ca 60%, Si 26%"}, {"frequency_cm-1": 146, "symmetry": "Ag", "area_percent_of_strongest": null, "kinetic_energy_and_motion": "Ca 76%, Si 16%"}, {"frequency_cm-1": 147, "symmetry": "B1g", "area_percent_of_strongest": null, "kinetic_energy_and_motion": "Ca 91%"}, {"frequency_cm-1": 157, "symmetry": "B2g", "area_percent_of_strongest": null, "kinetic_energy_and_motion": "Ca 81%, Mg 17%"}, {"frequency_cm-1": 157, "symmetry": "B3g", "area_percent_of_strongest": null, "kinetic_energy_and_motion": "Ca 83%"}, {"frequency_cm-1": 176, "symmetry": "B3g", "area_percent_of_strongest": null, "kinetic_energy_and_motion": "Si 55%, Mg 28%, Ca 17%"}, {"frequency_cm-1": 180, "symmetry": "Ag", "area_percent_of_strongest": null, "kinetic_energy_and_motion": "Mg 43%, Ca 30%, Si 27%"}, {"frequency_cm-1": 188, "symmetry": "B2g", "area_percent_of_strongest": null, "kinetic_energy_and_motion": "Ca 91%"}, {"frequency_cm-1": 190, "symmetry": "B1g", "area_percent_of_strongest": null, "kinetic_energy_and_motion": "Si 65%, Mg 33%"}, {"frequency_cm-1": 211, "symmetry": "Ag", "area_percent_of_strongest": null, "kinetic_energy_and_motion": "Si 67%, Mg 26%"}, {"frequency_cm-1": 213, "symmetry": "B2g", "area_percent_of_strongest": null, "kinetic_energy_and_motion": "Mg 72%, Si 26%"}, {"frequency_cm-1": 245, "symmetry": "B2g", "area_percent_of_strongest": null, "kinetic_energy_and_motion": "Si 69%, Mg 30%; stretches Mg–Si"}, {"frequency_cm-1": 248, "symmetry": "Ag", "area_percent_of_strongest": null, "kinetic_energy_and_motion": "Mg 58%, Ca 23%, Si 19%; stretches Mg–Si"}, {"frequency_cm-1": 264, "symmetry": "B2g", "area_percent_of_strongest": null, "kinetic_energy_and_motion": "Si 84%; stretches Mg–Si"}, {"frequency_cm-1": 280, "symmetry": "Ag", "area_percent_of_strongest": null, "kinetic_energy_and_motion": "Mg 51%, Si 45%; stretches Mg–Si"}, {"frequency_cm-1": 280, "symmetry": "B2g", "area_percent_of_strongest": null, "kinetic_energy_and_motion": "Mg 58%, Ca 24%, Si 17%; stretches Mg–Si"}, {"frequency_cm-1": 285, "symmetry": "B1g", "area_percent_of_strongest": null, "kinetic_energy_and_motion": "Mg 58%, Si 34%; stretches Mg–Si"}, {"frequency_cm-1": 292, "symmetry": "B3g", "area_percent_of_strongest": null, "kinetic_energy_and_motion": "Mg 63%, Si 37%; stretches Mg–Si"}], "optical_modes_by_where_symmetry_allows_them": {"Raman": "6Ag + 3B1g + 6B2g + 3B3g", "infrared": "5B1u + 2B2u + 5B3u", "neither Raman nor infrared": "3Au"}, "mean_electronic_permittivity": null}, "structure": {"cell": {"a": 7.473, "b": 4.426, "c": 8.272}, "sites": [["Ca", "4c", 0.0189, 0.25, 0.1811], ["Mg", "4c", 0.1435, 0.25, 0.5639], ["Si", "4c", 0.271, 0.25, 0.8861]], "relaxed_in": "r²SCAN", "starting_structure": "a measured one from the Crystallography Open Database"}, "ground_state": {"method": "r²SCAN", "program": "dft", "energy_above_hull_meV_per_atom": 0, "magnetic_order": "none"}, "notes_on_the_results": {"notes": ["In r²SCAN the crystal has almost no gap, so any laser would be in resonance.", "In r²SCAN the least direct gap is only 0.18 eV, under our limit of 0.7 eV, below which a response of third order depends strongly on the gap, and may not be converged. So the lines' areas, the permittivity and any longitudinal frequency are unsettled, and nothing that rests on them counts as a value.", "By the unsettled areas, the line of largest area, at 211 cm⁻¹ and of symmetry Ag, has an efficiency of 12169 × 10⁻⁹ per cm and steradian, and 30% of the area of all the lines. Together, they have 39987 × 10⁻⁹ per cm and steradian.", "In the vibration at 211 cm⁻¹, with the largest move of an atom taken as 0.1 Å, the first-order changes of length include 0.00 to +0.06 Å for Mg–Si (2.73 to 2.83 Å long, and changing most at 2.81) and −0.07 to +0.05 Å for Ca–Si (3.08 to 3.20 Å long, and changing most at 3.15).", "With a least direct gap of only 0.18 eV in r²SCAN, the Raman strengths are rough, and in our test a gap of 1.2 eV gave ZnO the wrong strongest line. They grow fast as a gap narrows, so any error in the gap shows in them, and a laser of 2.33 eV that is near the real gap, or above it, gives other strengths, by resonance.", "A separate calculation of its harmonic spectrum, by frozen waves, found no imaginary mode at its own wavevectors.", "The remaining notes are on the crystal's structure and ground state.", "Learned potentials relaxed some other structures of this formula and put them higher, and DFT didn't calculate them, so one may still be lower.", "In r²SCAN, a gap as narrow as this crystal's is often half the real one, or less."]}, "run_times": {"this_property": ["r²SCAN DFPT Γ-point phonons with their ground state (12 atoms, 144 k-points): 34 s on 16 vCPUs (AMD EPYC).", "r²SCAN DFPT Raman tensors and χ⁽²⁾ with their ground state (12 atoms, 45 k-points, 360-point k-mesh for the density and further k-points of its own for the field's response): 16 min on 16 vCPUs (AMD EPYC).", "Together these used 4.5 vCPU-hours."]}}